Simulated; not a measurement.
{"formula": "KTl2UI6", "space_group": "R3", "property": "phonon spectrum", "method": {"name": "harmonic phonons by finite displacements in r²SCAN+U", "program": "The DFT code for the forces and phonopy 4.13 for the interpolation, with our own scripts for the force constants and sums", "known_error": "In our tests of r²SCAN on magnetic insulators, mostly with a U, the highest optical frequency at Γ, without any longitudinal shift, was typically 1% from the measured one and at worst 35% (17 crystals), and the entropy, which lacks the spins' part, up to 22% too low (4)."}, "notes": ["The force constants are from frozen waves at 4 distinct wavevectors, on a superlattice that is at least 17 Å across.", "The LO–TO splitting is from Born charges and ε∞ found by perturbation theory with PBEsol+U, on the crystal as relaxed in PBEsol+U, with a U of 4 eV on uranium, so the longitudinal modes and the highest frequency are less sure than the rest.", "The optical frequencies at Γ are without the shift of the longitudinal modes.", "The sums over the modes are given whether or not the crystal survives to each temperature, and leave out anharmonicity, thermal expansion and the spins' part.", "An instability between the calculated wavevectors could be missed, as could a weak one to a uniform strain.", "The Debye temperature is that of a Debye spectrum with the same mean frequency, and can lie far from the usual one, which rests on the sound waves.", "The dispersion's lines are in the reciprocal axes of the conventional cell, and run from Γ up to the wave that doubles the primitive cell. A point with * is interpolated, which is least sure for the lowest branches, and can make a real mode imaginary. At ζ = 0 the longitudinal modes have their shift for that direction.", "Wavevectors q are in the reciprocal axes of the conventional cell.", "The vibrations are calculated without spin–orbit coupling, which can shift them with such heavy atoms.", "The remaining notes are on the crystal's structure and ground state.", "The ground state's moments on uranium are the spins alone, without the orbital moments that spin–orbit coupling brings. The real moments on uranium, and their order, may be quite different, or they may vanish.", "In our tests on UO₂, CeO₂ and CeF₃, the gap in r²SCAN+U was about 1 to 3 eV too narrow (against the measured gaps in Chen and Kaltsoyannis, J. Phys. Chem. C 126, 11426, 2022; Lukens et al., Chemical Science, 2023; and Itoh et al., Journal of Luminescence, 2009).", "With spin–orbit coupling a gap in r²SCAN+U is usually too narrow, so it needn't be nearer the real one than the gap without.", "r²SCAN+U can choose the wrong magnetic order, or give one to a crystal that really has none."], "caution": "The crystal's structure or ground state is in some doubt; see the notes after the results.", "structure": {"cell": {"a": 8.7, "c": 22.428}, "sites": [["K", "3a", 0, 0, 0], ["Tl", "3a", 0, 0, 0.198], ["Tl", "3a", 0, 0, 0.7086], ["U", "3a", 0, 0, 0.5084], ["I", "9b", 0.0074, 0.7184, 0.5963], ["I", "9b", 0.0524, 0.3426, 0.0992]], "relaxed_in": "r²SCAN+U (U = 1 eV on uranium)", "starting_structure": "a calculated one from the Alexandria database"}, "values": {"has_imaginary_modes": false, "highest_frequency_cm-1": 131, "optical_frequencies_at_gamma_cm-1": [23, 30, 30, 31, 31, 32, 41, 41, 41, 44, 44, 45, 53, 54, 54, 61, 61, 69, 90, 90, 98, 106, 106, 110, 113, 113, 114], "highest_longitudinal_frequency_at_gamma_cm-1": 131, "frequencies_at_zone_boundary_cm-1": {"q = (1/2, 0, 1/2)": [9, 13, 16, 20, 23, 27, 34, 36, 38, 41, 42, 44, 46, 46, 48, 54, 56, 56, 62, 65, 68, 83, 88, 93, 103, 110, 113, 113, 124, 125], "q = (0, 1/2, 1)": [11, 16, 17, 18, 20, 27, 30, 31, 33, 38, 41, 42, 44, 48, 49, 52, 54, 56, 61, 65, 68, 91, 96, 99, 106, 108, 111, 114, 115, 120], "q = (0, 0, 3/2)": [11, 17, 17, 22, 22, 22, 36, 36, 40, 42, 42, 42, 47, 47, 47, 53, 53, 61, 61, 61, 68, 85, 85, 91, 109, 109, 113, 113, 120, 127]}, "dispersion_cm-1": {"(ζ, 0, 0)": {"ζ = 0": [0, 0, 0, 23, 30, 30, 31, 32, 32, 41, 41, 42, 44, 45, 45, 53, 54, 58, 61, 67, 69, 90, 90, 98, 106, 108, 110, 113, 114, 131], "ζ = 3/4*": [12, 13, 16, 22, 23, 27, 31, 34, 37, 40, 42, 43, 45, 47, 49, 53, 54, 56, 62, 64, 68, 86, 87, 96, 105, 110, 112, 115, 119, 124], "ζ = 3/2": [11, 16, 17, 18, 20, 27, 30, 31, 33, 38, 41, 42, 44, 48, 49, 52, 54, 56, 61, 65, 68, 91, 96, 99, 106, 108, 111, 114, 115, 120]}, "(ζ, ζ, 0)": {"ζ = 0": [0, 0, 0, 23, 30, 30, 31, 32, 32, 41, 41, 42, 44, 45, 45, 53, 54, 58, 61, 67, 69, 90, 90, 98, 106, 108, 110, 113, 114, 131], "ζ = 1/3*": [12, 15, 18, 19, 22, 24, 31, 33, 36, 40, 42, 44, 46, 47, 49, 52, 54, 55, 63, 66, 67, 86, 92, 99, 101, 109, 113, 116, 119, 121], "ζ = 1/2": [11, 16, 17, 18, 20, 27, 30, 31, 33, 38, 41, 42, 44, 48, 49, 52, 54, 56, 61, 65, 68, 91, 96, 99, 106, 108, 111, 114, 115, 120]}, "(0, 0, ζ)": {"ζ = 0": [0, 0, 0, 23, 30, 30, 31, 31, 32, 41, 41, 42, 44, 44, 48, 54, 54, 59, 61, 61, 72, 90, 90, 99, 106, 106, 110, 113, 113, 129], "ζ = 3/4*": [10, 12, 14, 21, 25, 29, 33, 33, 34, 41, 42, 44, 44, 47, 48, 53, 55, 59, 60, 62, 70, 88, 88, 94, 108, 108, 112, 114, 116, 128], "ζ = 3/2": [11, 17, 17, 22, 22, 22, 36, 36, 40, 42, 42, 42, 47, 47, 47, 53, 53, 61, 61, 61, 68, 85, 85, 91, 109, 109, 113, 113, 120, 127]}}, "density_of_states": {"bin_width_cm-1": 10, "percent_of_modes": [1, 10, 9, 12, 17, 10, 10, 0, 5, 5, 7, 10, 3, 0]}, "mean_frequency_cm-1": 60, "mean_frequency_by_element_cm-1": {"K": 96, "Tl": 37, "U": 76, "I": 59}, "debye_temperature_of_the_mean_frequency_K": 114, "widest_gap_cm-1": 11, "branch_groups": [{"branches": 21, "range_cm-1": [0, 72], "kinetic_energy_percent": {"I": 63, "Tl": 28}}, {"branches": 9, "range_cm-1": [83, 131], "kinetic_energy_percent": {"I": 53, "K": 29, "U": 17}}], "zero_point_energy_meV_per_atom": 11.1, "vibrational_free_energy_meV_per_atom": {"50 K": 6, "100 K": -8, "200 K": -53, "298 K": -111, "600 K": -332, "1000 K": -685}, "vibrational_entropy_J_per_K_mol_atoms": {"50 K": 19.8, "100 K": 34.6, "200 K": 51.2, "298 K": 61.0, "600 K": 78.4, "1000 K": 91.1}, "isochoric_heat_capacity_J_per_K_mol_atoms": {"50 K": 19.1, "100 K": 23.1, "200 K": 24.4, "298 K": 24.7, "600 K": 24.9, "1000 K": 24.9}, "isochoric_specific_heat_at_298_K_J_per_g_K": 0.171, "mean_on_site_force_constant_N_per_m": {"K": 23, "Tl": 20, "U": 105, "I": 33}, "rms_displacement_along_one_axis_at_298_K_Å": {"K": 0.239, "Tl": 0.251, "U": 0.191, "I": 0.257}, "rms_displacement_along_one_axis_at_0_K_Å": {"K": 0.074, "Tl": 0.054, "U": 0.041, "I": 0.059}, "rms_displacement_by_axis_at_298_K_Å": {"K": {"c": 0.252, "perpendicular to c": 0.233}, "Tl": {"c": 0.27, "perpendicular to c": 0.241}, "U": {"c": 0.211, "perpendicular to c": 0.181}, "I": {"c": 0.272, "perpendicular to c": 0.249}}}, "ground_state": {"method": "r²SCAN+U", "program": "dft", "energy_above_hull_meV_per_atom": 28, "magnetic_order": "ferromagnetic", "kind_of_order_is_decided_in_this_method": false}, "notes_on_the_results": {"notes": ["The zone's boundary is listed only where a wave doubles the cell. The softest mode there has 70% of its kinetic energy on I and 21% on Tl. I moves furthest.", "The forces are those of its calculated ferromagnetic order at 0 K.", "The remaining notes are on the crystal's structure and ground state.", "The magnetic order is undecided, since the lowest states are too close to rank with confidence. The spins lie 8.7 Å or more apart and hardly couple, so they would be paramagnetic at all but the lowest temperatures.", "The gap depends on the order: in r²SCAN+U and on the same k-points, another state, with opposed spins and no net moment, has a gap that is 0.07 eV wider."]}, "run_times": {"this_property": ["r²SCAN+U single point (10 atoms, 4×4×4 k-mesh, spin-polarised): 9.1 min on 4 vCPUs (Intel Xeon).", "r²SCAN+U single point, 92 runs (spin-polarised): from 1.9 min (10 atoms, 4×4×4 k-mesh) to 26 min (20 atoms, 32 k-points) on 16 vCPUs, summing to 13 h.", "PBEsol+U single point, 4 runs (10 atoms, spin-polarised): from 10 s (16 k-points, light settings) to 3.0 min (25 k-points) on 4 vCPUs, summing to 3.9 min.", "PBEsol+U search for the lowest filling of the orbitals, 2 runs (10 atoms, 9 k-points, spin-polarised, light settings): 18 s to 5.0 min each on 4 vCPUs (Intel Xeon).", "PBEsol+U relaxation (10 atoms, 25 k-points, spin-polarised, 11 steps): 6.0 min on 4 vCPUs (Intel Xeon).", "PBEsol+U relaxation (10 atoms, 98 k-points, spin-polarised, 2 steps): 1.7 min on 16 vCPUs (Intel Xeon).", "PBEsol+U single point with band energies, 2 runs (10 atoms, 98 k-points, spin-polarised): 59 s (bands at 25 k-points) and 61 s (bands at 44 k-points) on 16 vCPUs (Intel Xeon).", "PBEsol+U DFPT permittivity and Born charges with their ground state (10 atoms, 50 k-points, 72-point k-mesh for the field's response in a reduced basis, spin-polarised): 3.6 min on 16 vCPUs (AMD EPYC).", "phonopy, phonon spectrum and thermal properties from given force constants (10 atoms): 2 s on 4 vCPUs (AMD EPYC).", "phonopy, phonon density of states from given force constants (10 atoms): 2 s on 4 vCPUs (AMD EPYC).", "phonopy, phonon dispersion from given force constants (10 atoms): 1 s on 4 vCPUs (AMD EPYC).", "Together these used 217 vCPU-hours."]}}